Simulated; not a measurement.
{"formula": "Ba5Ta4O15", "space_group": "P-3m1", "property": "point defect", "of": {"defect": "N on O's site", "site": ["O", "3e", 0.5, 0, 0]}, "method": {"name": "r²SCAN supercell at one k-point, searched from several starting structures in PBEsol, relaxed in VASP, given its energies by single points in our DFT code, corrected for its size, and set against HSE06's band edges", "program": "VASP 6.6.1 for the supercells' structures, with our DFT code for their energies, our DFT code for the band edges and the permittivity, and pydefect 0.10.1 for the correction", "known_error": "Twenty-four acceptors' levels were 0.26 eV from measured ones on average, and mostly too deep; formation energies were 0.5 eV off for Schottky and Frenkel pairs, nearly all in halides, and a like calculation of neutral oxygen vacancies was 0.8 eV off. All those tests but the oxygen vacancies' had VASP's energies for the supercells, and not our DFT code's. The cells weren't relaxed again in our DFT code, which would usually change the energies only slightly. A capture's relaxation and emission peak are more sensitive to that."}, "notes": ["Charges from +1 to −1 were calculated, in a supercell of 72 atoms whose images lie 10.0 Å apart. There, at one mean-value k-point, away from Γ, VASP relaxed nine defect structures with PBEsol, and then, with r²SCAN, the best at each charge that the defect held. A relaxation stops, often at its first step in the second functional, once it is predicted to gain under 4 meV more in the first or 8 meV in the second, and that gain is counted. One that runs out of steps may have up to 50 meV left. The size correction (after Kumagai and Oba) uses a static permittivity of 19 to 49 by axis. Of three sites it is on the one that is lowest at a charge of −1, by 0.01 and 0.99 eV in PBEsol. Its other charges were started only there, and on another site its levels may differ.", "Each charge's spin was chosen in PBEsol, at a k-point that splits degenerate levels, so a higher one may be the true one. Only the nearest neighbours are listed, so longer bonds may be left out. In such a compound of Ta, HSE06's gap may be too wide as well as too narrow, and the levels' depths err with it. The edges' error also passes into the formation energies of charged states, and of those with a shallow or localised carrier.", "The remaining notes are on the crystal's structure and ground state.", "In a wide-gap oxide of Ti, V, Nb, Ta, Mo or W, the gap in r²SCAN is typically 0 to 15% below the measured edge of absorption, by our tests.", "With spin–orbit coupling a gap in r²SCAN is usually too narrow, so it needn't be nearer the real one than the gap without."], "structure": {"cell": {"a": 5.8, "c": 11.85}, "sites": [["Ba", "1a", 0, 0, 0], ["Ba", "2d", "1/3", "2/3", 0.2114], ["Ba", "2d", "1/3", "2/3", 0.5681], ["Ta", "2c", 0, 0, 0.3137], ["Ta", "2d", "1/3", "2/3", 0.8962], ["O", "3e", 0.5, 0, 0], ["O", "6i", 0.1633, 0.8367, 0.3859], ["O", "6i", 0.1689, 0.8311, 0.8093]], "relaxed_in": "r²SCAN", "starting_structure": "a measured one from the Crystallography Open Database"}, "values": {"host_band_gap_eV": 4.53, "stable_charges": [1, 0, -1], "transition_levels": [{"charges": "+1/0", "above_valence_band_eV": null, "below_conduction_band_eV": null}, {"charges": "0/-1", "above_valence_band_eV": 1.63, "below_conduction_band_eV": 2.9}], "formation_energy_with_fermi_level_at_valence_band_top_eV": {"+1": null, "0": 2.13, "-1": 3.76}, "formation_energy_with_fermi_level_in_mid_gap_eV": 1.5, "growth_for_these_energies": {"favours_the_defect": "most", "chemical_potentials_from_elements_at_0_K_eV": {"N": -1.03, "O": -4.09}, "in_equilibrium_with": ["N₂ gas at 1000 K and 1 bar", "solid BaTaO₂N from our own calculations", "solid Ba₂TaO₃N from OQMD"]}, "unpaired_electrons": {"+1": null, "0": 1, "-1": 0}, "capture_of_a_carrier": {"charge_before": 0, "captures": "electron", "zero_phonon_line_eV": 2.9, "relaxation_energy_eV": null, "mean_phonon_energy_meV": null, "huang_rhys_factor": null, "classical_barrier_to_nonradiative_capture_eV": null, "emission_peak_if_radiative_eV": null, "emission_width_at_300_K_eV": null}}, "ground_state": {"method": "r²SCAN", "program": "our DFT code", "energy_above_hull_meV_per_atom": 0, "magnetic_order": "none"}, "notes_on_the_results": {"notes": ["Aligned by the mean electrostatic potential, HSE06's valence-band top lies 0.70 eV below r²SCAN's, and its conduction-band bottom 0.24 eV above r²SCAN's, whose gap is 3.58 eV with the supercell's settings. These values leave out spin–orbit coupling, which narrows the ground state's gap by 0.11 eV. Unless it is said below, a deep level stays put while those edges move, so its depth changes by that edge's shift.", "The formation energies and levels are from single points in our DFT code with r²SCAN, at the same k-point, on the structures that VASP relaxed: the perfect cell's and the defect's at charges of +1, 0 and −1. The elements' energies are our DFT code's too, as the chemical potentials are. The structures, the spins, the orbitals that decide which states count and the relaxation that follows a capture are VASP's. So are r²SCAN's own gap and band edges above, and the energy by which the perfect crystal traps a carrier, which therefore compares only roughly with the energies here.", "At a charge of −1, it has 2 Ta at 2.00 Å and 2 Ba at 2.90 Å, where O had 2 Ta at 2.08 Å and 2 Ba at 2.90 Å. At a charge of 0, with one unpaired electron and 63% of the atoms' spin on one N, it has 2 Ta at 2.12 Å and 2 Ba at 2.92 Å, where O had 2 Ta at 2.08 Å and 2 Ba at 2.90 Å. At a charge of +1, with two unpaired electrons and 63% of the atoms' spin on one N, it has 2 Ta at 2.20 Å and 4 Ba at 2.95 to 3.04 Å, where O had 2 Ta at 2.08 Å and 4 Ba at 2.90 to 3.01 Å.", "At a charge of 0 the defect can capture an electron from the conduction-band bottom, which frees 2.90 eV. The energy that the atoms then give to phonons is too sensitive to the small forces that were left on the initial structure, so it isn't given, and nor is what follows from it. Any error in HSE06's gap passes into these energies. The electron is taken from its band's edge, though by this method it first traps itself in this crystal, by perhaps 0.23 eV, which would lower the zero-phonon line by as much.", "N₂ and O₂ are taken as no richer than at 1000 K and 1 bar, and all else is at 0 K. With the Fermi level less than 0.77 eV below the conduction-band bottom its energy is below zero, so it would form until it had pushed the Fermi level back.", "With two or more holes, this defect may have a lower structure than the search found, since the atoms around it can then bond or move in more ways than were tried. So the values that this is likeliest to change aren't given, and the others are for the structures that were found."]}, "run_times": {"this_property": ["Our DFT code, HSE06 single point with band energies (24 atoms, 36 k-points, bands at 1 k-point): 71 s on 16 vCPUs (AMD EPYC).", "Our DFT code, r²SCAN single point with band energies (24 atoms, 75 k-points, bands at 4 k-points): 15 s on 4 vCPUs (AMD EPYC).", "Our DFT code, r²SCAN DFPT Γ-point phonons, permittivity and Born charges with their ground state (24 atoms, 36 k-points, further k-points of its own for the field's response): 56 s on 16 vCPUs (AMD EPYC).", "pydefect, finite-size charge corrections, 11 runs: 1 to 2 s each on 4 vCPUs (AMD EPYC), summing to 21 s.", "Our DFT code, r²SCAN single point, 4 runs (72 atoms, 1 k-point): from 18 s to 63 s (spin-polarised) on 4 vCPUs (Intel Xeon), summing to 2.9 min.", "Its runs, timed or not, include those on the perfect crystal, and any on an element, but not those behind its hull of competing phases."]}}